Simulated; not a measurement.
{"formula": "Fe2B", "space_group": "I4/mcm", "property": "Bader charges", "method": {"name": "r²SCAN, with Bader's analysis of the density", "program": "our DFT code", "known_error": "In our tests on over 100 crystals, our DFT code's and VASP's mean charges of an element differed by 0.01 e in the median, and by about 0.3 e at most, in perchlorates, where our DFT code's match a calculation with all the electrons."}, "notes": ["A Bader charge is not an oxidation state: in a salt it's usually smaller, and in an alloy it also counts how the atoms share the space.", "Our own script averages the atoms' charges, and gives any maximum of the density on a bond between two like atoms of a non-metal or metalloid to those atoms.", "Electrons between the atoms, as in an electride, count as an atom's unless the density has a maximum there.", "The remaining notes are on the crystal's structure and ground state.", "r²SCAN can give a metal moments that are too large, or that the real one lacks, and can choose the wrong order."], "caution": "The crystal's structure or ground state is in some doubt; see the notes after the results.", "values": {"mean_charges_e": {"Fe": 0.35, "B": -0.7}, "mean_basin_volumes_Å3": {"Fe": 9.7, "B": 8.1}}, "structure": {"cell": {"a": 5.095, "c": 4.231}, "sites": [["Fe", "8h", 0.1676, 0.6676, 0], ["B", "4a", 0, 0, 0.25]], "relaxed_in": "r²SCAN", "starting_structure": "a measured one from the Crystallography Open Database"}, "ground_state": {"method": "r²SCAN", "program": "our DFT code", "energy_above_hull_meV_per_atom": 0, "magnetic_order": "ferromagnetic"}, "notes_on_the_results": {"notes": ["The remaining notes are on the crystal's structure and ground state.", "Learned potentials relaxed some other structures of this formula and put them higher, and DFT didn't calculate them, so one may still be lower."]}, "run_times": {"this_property": ["Our DFT code, r²SCAN single point with Bader charges (6 atoms, 12×12×12 k-mesh, spin-polarised): 24 s on 4 vCPUs (AMD EPYC)."]}}